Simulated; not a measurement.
{"formula": "KMnInI4", "space_group": "P2_1/m", "property": "magnetic ground state among collinear orders", "method": {"name": "r²SCAN+U+rVV10 (U = 1.7 eV on Mn)", "program": "dft", "known_error": "On oxides and halides with a U in our tests, it told rightly whether a magnet has a net moment or is an antiferromagnet in 158 of 184, missed measured ordered moments by 0.3 μB on average, and gave an order to 10 of 11 that really have none. Its competing phases and elements may have used any of our builds. Put on one zero, their energies agreed within 0.13 meV per atom in nine of ten, but about one magnetic run in fifty ended in another state."}, "notes": ["The moments are spins alone, and a site's is that within a sphere whose radius is about 0.4 of its atom's shortest bond.", "The values with spin–orbit coupling rest on a further run, with no atom moved and the spins started along c. All the others leave it out.", "In our tests on five chlorides and bromides, the gap in r²SCAN with a U was up to 1.5 eV too narrow."], "caution": "Some of these results are doubtful; see the notes after them.", "structure": {"cell": {"a": 7.913, "b": 7.995, "c": 9.309, "beta": 107.52}, "sites": [["K", "2e", 0.2311, 0.25, 0.0592], ["Mn", "2e", 0.7691, 0.25, 0.1979], ["In", "2e", 0.2395, 0.25, 0.5589], ["I", "2e", 0.5796, 0.25, 0.3943], ["I", "2e", 0.5827, 0.25, 0.9022], ["I", "4f", -0.0064, 0.0067, 0.7409]], "relaxed_in": "r²SCAN+U+rVV10 (U = 1.7 eV on Mn)", "starting_structure": "a calculated one from the Alexandria database"}, "values": {"magnetic_order": "antiferromagnetic", "kind_of_order_is_decided_in_this_method": true, "net_moment_μB_per_formula_unit": 0.0, "site_moments_μB": {"Mn": [4.49, -4.49]}, "with_spin_orbit": {"sizes_of_spin_moments_μB": {"Mn": 4.49}}, "without_it_on_the_same_k_points": {"sizes_of_spin_moments_μB": {"Mn": 4.49}}, "list_of_orders": [{"order": "spins opposed in half of the Mn–Mn pairs at 6.18 Å, half at 6.97 Å and half at 7.14 Å", "energy_meV_per_magnetic_atom": -1.1}, {"order": "the ground state's order (spins opposed in all of the Mn–Mn pairs at 6.18 Å, all at 6.97 Å and all at 7.14 Å)", "energy_meV_per_magnetic_atom": -1.0}, {"order": "spins opposed in all of the Mn–Mn pairs at 6.18 Å, none at 6.97 Å and none at 7.14 Å", "energy_meV_per_magnetic_atom": -0.9}, {"order": "spins opposed in all of the Mn–Mn pairs at 6.18 Å, all at 6.97 Å and none at 7.14 Å", "energy_meV_per_magnetic_atom": -0.9}, {"order": "parallel spins", "energy_meV_per_magnetic_atom": 0}]}, "ground_state": {"method": "r²SCAN+U+rVV10", "program": "dft", "energy_above_hull_meV_per_atom": 40}, "notes_on_the_results": {"notes": ["By their coarse meshes of k-points, the list's energies can be several meV off.", "Spins are opposed in all of the Mn–Mn pairs at 6.18 Å and in all at 6.97 Å. The spins form alternating (010) layers, 4.0 Å apart. With its spins parallel, the net moment is 5.00 μB per formula unit, which counts the spin outside the spheres too.", "This is the lowest state found from nine collinear starts. The list's distances and energies, per Mn, are from rougher runs with fewer k-points, on the structure relaxed from parallel spins. With the full k-points, and relaxed only where that promised a gain, this state lies 1.0 meV per Mn below parallel spins. Relaxing this order promised next to no gain, so its structure is the one to which the parallel start relaxed. The order that is lowest in the list has no final run to set against this one, so the pattern of the opposed spins is in doubt. The list leaves out further states, from −0.7 up."]}}